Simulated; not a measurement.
{"formula": "Sc6WO12", "space_group": "R-3", "property": "point defect", "of": {"defect": "interstitial O"}, "method": {"name": "r²SCAN supercell at one k-point, searched from several starting structures in PBEsol, relaxed in VASP, given its energies by single points in our DFT code, corrected for its size, and set against HSE06's band edges", "program": "VASP 6.6.1 for the supercells' structures, with our DFT code for their energies, our DFT code for the band edges and the permittivity, and pydefect 0.10.1 for the correction", "known_error": "This sort of defect wasn't checked systematically, but donors' levels deeper than 0.1 eV were 0.4 eV from measured ones on average, and anion vacancies' 0.6 eV; formation energies were 0.5 eV off for Schottky and Frenkel pairs, nearly all in halides, and a like calculation of neutral oxygen vacancies was 0.8 eV off. All those tests but the oxygen vacancies' had VASP's energies for the supercells, and not our DFT code's. The cells weren't relaxed again in our DFT code, which would usually change the energies only slightly. A capture's relaxation and emission peak are more sensitive to that."}, "notes": ["Charges from +2 to −2 were calculated, in a supercell of 114 atoms whose images lie 11.1 Å apart. There, at one mean-value k-point, away from Γ, VASP relaxed 16 defect structures with PBEsol, and then, with r²SCAN, the best at each charge that the defect held. A relaxation stops, often at its first step in the second functional, once it is predicted to gain under 4 meV more in the first or 8 meV in the second, and that gain is counted. One that runs out of steps may have up to 50 meV left. The size correction (after Kumagai and Oba) uses a static permittivity of 23 to 34 by axis.", "The remaining notes are on the crystal's structure and ground state.", "In a wide-gap oxide of Ti, V, Nb, Ta, Mo or W, the gap in r²SCAN is typically 0 to 15% below the measured edge of absorption, by our tests."], "caution": "Some of these results are doubtful; see the notes after them.", "values": {"host_band_gap_eV": 4.66, "stable_charges": [2, 1, 0, -2], "transition_levels": [{"charges": "+2/+1", "above_valence_band_eV": 0.55, "below_conduction_band_eV": 4.1}, {"charges": "+1/0", "above_valence_band_eV": 1.14, "below_conduction_band_eV": 3.51}, {"charges": "0/-2", "above_valence_band_eV": 2.04, "below_conduction_band_eV": 2.62}], "formation_energy_with_fermi_level_at_valence_band_top_eV": {"+2": 0.98, "+1": 1.54, "0": 2.68, "-1": 5.53, "-2": 6.77}, "formation_energy_with_fermi_level_in_mid_gap_eV": 2.11, "growth_for_these_energies": {"favours_the_defect": "most", "chemical_potentials_from_elements_at_0_K_eV": {"O": -1.1}, "in_equilibrium_with": ["O₂ gas at 1000 K and 1 bar"]}, "opposite_growth": {"chemical_potentials_from_elements_at_0_K_eV": {"O": -3.26}, "in_equilibrium_with": ["elemental W", "solid Sc₂O₃ from the Materials Project"], "adds_to_formation_energy_eV": 2.16}, "unpaired_electrons": {"+2": 0, "+1": 1, "0": 0, "-2": 0}, "capture_of_a_carrier": {"charge_before": 1, "captures": "electron", "zero_phonon_line_eV": 3.51, "relaxation_energy_eV": 0.98, "mean_phonon_energy_meV": 63, "huang_rhys_factor": 15.5, "classical_barrier_to_nonradiative_capture_eV": 1.65, "emission_peak_if_radiative_eV": 2.54, "emission_width_at_300_K_eV": 0.64}}, "structure": {"cell": {"a": 9.242, "c": 8.728}, "sites": [["Sc", "18f", 0.0331, 0.2498, 0.639], ["W", "3a", 0, 0, 0], ["O", "18f", 0.0243, 0.1848, 0.8796], ["O", "18f", 0.0242, 0.2169, 0.3945]], "relaxed_in": "r²SCAN", "starting_structure": "a calculated one from the Materials Cloud three-dimensional crystals database, as copied in the data set Massive Atomic Diversity"}, "ground_state": {"method": "r²SCAN", "program": "our DFT code", "energy_above_hull_meV_per_atom": 0, "magnetic_order": "none"}, "notes_on_the_results": {"notes": ["Aligned by the mean electrostatic potential, HSE06's valence-band top lies 0.67 eV below r²SCAN's, and its conduction-band bottom 0.47 eV above r²SCAN's, whose gap is 3.52 eV with the supercell's settings. These values leave out spin–orbit coupling, which narrows the ground state's gap by 0.07 eV. Unless it is said below, a deep level stays put while those edges move, so its depth changes by that edge's shift.", "The formation energies and levels are from single points in our DFT code with r²SCAN, at the same k-point, on the structures that VASP relaxed: the perfect cell's and the defect's at charges of +2, +1, 0, −1 and −2. The elements' energies are our DFT code's too, as the chemical potentials are. The structures, the spins, the orbitals that decide which states count and the relaxation that follows a capture are VASP's. So are r²SCAN's own gap and band edges above, and the energy by which the perfect crystal traps a carrier, which therefore compares only roughly with the energies here.", "The level (0/−2) takes more than one electron at once (negative U), and there the charge −1 lies 0.80 eV higher.", "At a charge of −2, it has 1 W at 1.97 Å, 3 Sc at 2.14 Å and 3 O at 2.33 Å. At a charge of 0, it has 1 O at 1.47 Å. At a charge of +1, with one unpaired electron and 74% of the atoms' spin on three O, it has 1 O at 1.42 Å. At a charge of +2, it has 1 O at 1.40 Å.", "From its element at 0 K, whatever else that would form, it costs 1.10 eV less.", "At a charge of +1 the defect can capture an electron from the conduction-band bottom, which frees 3.51 eV. The atoms then move, by 1.9 amu^½ Å in mass-weighted distance, and give 0.98 eV to phonons, so the emission peaks at 2.54 eV. Of that relaxation, 0.31 eV is the correction for the cell's size, mostly for the ions' polarisation beyond it. The motion and its forces are only those within the cell. By the forces that set off that motion, the phonons' mean energy is 63 meV, and so the Huang–Rhys factor is 16. That makes the band 0.58 eV wide at half its height in the cold, and 0.64 eV at 300 K. The two states' parabolas cross 1.6 eV up, which is the classical barrier to capture without light. Any error in HSE06's gap passes into these energies. Stiff modes rule the phonons' mean energy, so the Huang–Rhys factor is a lower bound. The electron is taken from its band's edge, though by this method it first traps itself in this crystal, by 0.81 eV, which would lower the zero-phonon line by as much. In our tests in GaN, this method's emission peaks were 0.15 to 0.9 eV too low.", "O₂ is taken as no richer than at 1000 K and 1 bar, and all else is at 0 K. With the Fermi level less than 1.27 eV below the conduction-band bottom its energy is below zero, so it would form until it had pushed the Fermi level back.", "The level (+2/+1) lies inside r²SCAN's own valence band, and would leave the gap if it moved with that edge to HSE06's. By this method, the last hole at a charge of +2 is bound hardly more deeply, if at all, than one that traps itself in the perfect crystal, which gains 0.60 eV with its self-interaction avoided. So it may belong or pass to the host, and that charge may not be stable. Each charge's spin was chosen in PBEsol, at a k-point that splits degenerate levels, so a higher one may be the true one. Only its likeliest places were calculated, so a lower one may have been missed. Only the nearest neighbours are listed, so longer bonds may be left out. In such a compound of W, HSE06's gap may be too wide as well as too narrow, and the levels' depths err with it. The edges' error also passes into the formation energies of charged states, and of those with a shallow or localised carrier."]}, "run_times": {"this_property": ["Our DFT code, HSE06 single point with band energies (19 atoms, 3×3×3 k-mesh, bands at 6 k-points): 71 s on 16 vCPUs (AMD EPYC).", "Our DFT code, r²SCAN single point with band energies (19 atoms, 100 k-points, bands at 4 k-points): 12 s on 4 vCPUs (AMD EPYC).", "Our DFT code, r²SCAN DFPT Γ-point phonons, permittivity and Born charges with their ground state (19 atoms, 54 k-points, further k-points of its own for the field's response): 31 s on 16 vCPUs (AMD EPYC).", "pydefect, finite-size charge corrections, 16 runs: 2 to 5 s each on 4 vCPUs, summing to 53 s.", "Our DFT code, r²SCAN single point, 6 runs (1 k-point): from 23 s (114 atoms) to 81 s (115 atoms, spin-polarised, charged cell) on 4 vCPUs (Intel Xeon), summing to 5.4 min.", "Its runs, timed or not, include those on the perfect crystal, and any on an element, but not those behind its hull of competing phases."]}}